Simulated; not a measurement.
{"formula": "LuNiZn4", "space_group": "P-6m2", "property": "relaxed structure and formation energy", "method": {"name": "r²SCAN", "program": "dft", "known_error": "On alloys and other crystals with few anions or none in our tests, it missed measured formation enthalpies by 0.05 eV per atom and volumes by 1.5% on average. Its competing phases and elements may have used any of our builds. Put on one zero, their energies agreed within 0.13 meV per atom in nine of ten, but about one magnetic run in fifty ended in another state."}, "notes": ["A learned potential took the relaxation's first steps, and DFT finished it. No distortion of lower symmetry was looked for, except any that an order of spins or orbitals brings, so the crystal may be unstable against one.", "The hull is built from a list of measured and predicted phases of these elements, in the same method. Most of those were relaxed by a learned potential and then loosely by DFT, which in a few left the potential's cell as it was.", "In our tests the cohesive energies of 22 transition metals missed by 0.4 eV per atom on average, and a compound carries its elements' errors in proportion.", "The states at the Fermi level are averaged over about 0.1 eV.", "A label such as Zn1 counts that element's sites, in the structure's order.", "The formation energy is relative to hcp Lu (ferromagnetic in r²SCAN, unlike the real metal; the moments lower that metal by about 25 meV per Lu atom), ferromagnetic fcc Ni and hcp Zn.", "Our list of phases has no other structure of this formula, so none was compared."], "structure": {"cell": {"a": 5.059, "c": 4.139}, "sites": [["Lu", "1a", 0, 0, 0], ["Ni", "1c", "1/3", "2/3", 0], ["Zn", "1e", "2/3", "1/3", 0], ["Zn", "3k", 0.4968, 0.5032, 0.5]], "relaxed_in": "r²SCAN", "before_relaxation": {"source": "a calculated one, made by putting other elements into a structure from the Materials Project or the Crystallography Open Database and relaxing it with the learned potential PET-OMat", "space_group": "P-6m2", "cell": {"a": 5.106, "c": 4.196}, "sites": [["Lu", "1a", 0, 0, 0], ["Ni", "1c", "1/3", "2/3", 0], ["Zn", "1e", "2/3", "1/3", 0], ["Zn", "3k", 0.4968, 0.5032, 0.5]]}}, "values": {"formation_energy_eV_per_atom": -0.349, "energy_above_hull_meV_per_atom": 11, "cohesive_energy_eV_per_atom": 2.83, "band_gap_eV": 0.0, "states_at_fermi_level_per_eV_per_atom": 0.45, "unenhanced_sommerfeld_coefficient_mJ_per_K2_per_mol_of_atoms": 1.07, "density_g_per_cm3": 8.97, "volume_Å3_per_atom": 15.29, "magnetic_order": "none", "dimensions_of_bonding": 3, "is_polar": false, "nearest_neighbours_Å": {"Zn–Zn": 2.48, "Ni–Zn": 2.52, "Lu–Ni": 2.92}, "neighbours": {"Lu": "3 Ni at 2.92 Å and 15 Zn (3 at 2.92 and 12 at 3.27 Å)", "Ni": "9 Zn (6 at 2.52 and 3 at 2.92 Å) and 3 Lu at 2.92 Å", "Zn1": "6 Zn at 2.55 Å, 3 Ni at 2.92 Å and 3 Lu at 2.92 Å", "Zn2": "6 Zn (2 at 2.48, 2 at 2.55 and 2 at 2.58 Å), 2 Ni at 2.52 Å and 4 Lu at 3.27 Å [icosahedron]"}, "lowest_mixture_of_other_formulas": [{"formula": "Lu2Ni3Zn14", "space_group": "R-3m", "share_of_atoms": 0.559, "formation_energy_eV_per_atom": -0.324, "structure_is_from": "our own calculations"}, {"formula": "LuNi2Zn3", "space_group": "P6/mmm", "share_of_atoms": 0.235, "formation_energy_eV_per_atom": -0.393, "structure_is_by_analogy": true}, {"formula": "LuZn2", "space_group": "Imma", "share_of_atoms": 0.206, "formation_energy_eV_per_atom": -0.419, "structure_is_from": "the Materials Project"}], "energy_above_that_mixture_meV_per_atom": 11}, "notes_on_the_results": {"notes": ["The relaxed crystal is itself among the listed phases, one built by analogy with a form of CeNiZn₄.", "No lower state came from starting with parallel or opposed spins."]}, "run_times": {"relaxation_and_ground_state": ["r²SCAN single point, 11 runs: from 8 s (6 atoms, 490 k-points, light settings) to 53 s (12 atoms, 216 k-points, spin-polarised, light settings) on 4 vCPUs (Intel Xeon), summing to 3.3 min.", "r²SCAN single point (12 atoms, 240 k-points, spin-polarised, light settings): 12 s on 16 vCPUs (Intel Xeon).", "r²SCAN relaxation (6 atoms, 576 k-points, 5 steps): 15 s on 4 vCPUs (Intel Xeon).", "r²SCAN relaxation (6 atoms, 1,200 k-points, 4 steps): 14 s on 16 vCPUs (Intel Xeon).", "r²SCAN single point with band energies (6 atoms, 640 k-points, bands at 209 k-points): 20 s on 4 vCPUs (Intel Xeon).", "Together these used 23 vCPU-minutes."]}}